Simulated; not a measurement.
{"material": "amorphous ZrO₂", "defect": "Cr in place of Zr", "method": "These results are calculated by density functional theory, in the hybrid HSE06 unless a key names another functional. The film is modelled by 6 periodic cells, with no surface, which were chosen from 12 for a low energy and a wide gap. First the learned potential PET-MAD-S 1.6 quenched them from the melt at about 70 K/ps, with springs to keep hot anions from pairing. r²SCAN then aged each by keeping whichever of over 100 local disturbances lowered it, and r²SCAN+rVV10 relaxed it to zero stress. Plain r²SCAN then relaxed its atoms once more. Each site is a random Zr atom of a cell. The film only relaxes about the defect, and isn't melted or annealed with it, so an impurity that was there during growth may be bonded otherwise. Our plane-wave PAW DFT code relaxed each charge at fixed volume and spin, first in r²SCAN (500 eV) from distorted starts and from the neighbouring charges' structures, and then in HSE06 (450 eV) from the best of those, and at some sites also from the bond that two holes make in the cell with nothing added, at Γ. Spin–orbit coupling and zero-point motion are left out. Charged cells have Kumagai and Oba's correction, and vertical levels that of Gake et al., both in our own code, with the film's dielectric constants from perturbation theory in r²SCAN, at Γ in one to three of its cells. A carrier that is trapped away from the defect gets a point charge of its own, even in a neutral cell. Where such a neutral has one pair and no spin, the defect's point charge is shifted by the dipole of the ions' moves. With a distant carrier the correction is rough, and can be off by more than the error stated below.", "known_error": "In our tests, mostly on vacancies, H and main-group guests in oxides and nitrides, a site's thermodynamic level in HSE06 moved by 0.05 eV in VASP at the same structures (root mean square), by 0.2 in a cell four times as large, and by 0.2 with 60% more starts, which moved a mean of six sites by 0.1. Most hardly moved, and a few by 1 eV or more. Those starts moved HSE06's vertical levels by 0.4 eV, and formation energies in both HSE06 and r²SCAN by 0.2, apart from two sites in Si₃N₄. Where we compared them, HSE06's gaps of such cells lay from about 1.5 eV under measured ones (SiO₂ and AlN) to about 1 over (Nb₂O₅), so whether a level near an edge is in a real film's gap isn't settled.", "check_against_measurements": "In HSE06, eleven vertical levels in amorphous oxides were 0.9 eV from measured absorption, photoemission and detrapping energies (root mean square), which misses our bar of 0.6, though an absorption also has the attraction that these leave out. The error in a change was 1.2 eV, against 2.1 for predicting none. HSE06's thermodynamic levels in two silicate glasses failed against redox potentials in melts: under 80% of pairs were in order, and changes were worse than predicting none. A melt compensates each charge and these cells don't, and the errors follow the defect's charge, by about 1 eV for each unit.", "definitions": "A level is the Fermi level at which two relaxed charges are equal in energy, whatever barrier lies between them. A vertical level keeps the atoms of its first charge, and has no attraction between electron and hole. Each method's edges are its own highest filled and lowest empty levels of the same cell with nothing added. They can be tail states, and they and the film's own traps can lie on the miscoordinated atoms that a fast quench leaves. U is the level at which a charge gains an electron less that at which it loses one. It is given only at sites where every carrier is on or beside the defect, and the spin on the Cr changes in both steps with no bond between anions made or broken, so its mean needn't be the difference of the mean levels. A carrier counts as spread if under about half of it lies in a sphere of 15 atoms' volume. So small a cell can't hold a shallow, hydrogen-like state. A state with no unpaired electron is spin-restricted. Each method has its own state of each charge, which is the lowest that it found before any correction, except that one with a spread carrier has to be 0.7 eV lower to count, and one with a carrier trapped elsewhere 0.5 eV. Charges that weren't tried can be lower, as the film itself can trap further carriers. A bond is any contact within 0.45 Å of the covalent radii's sum that no third atom bridges at over 80°. But two cations, or two anions, that have two N or O neighbours in common count as bonded only if they share a filled orbital near the gap. Formation energies have the Fermi level at the method's own valence edge, and exchange atoms with bcc Cr and ω-Zr. They leave out what the glass itself gained, where undoing the defect shows a gain. If the Cr held all the change, its formal valence would be the charge plus 4.", "charges_tried": ["+2", "+1", "0", "−1", "−2"], "sites": 6, "levels": [{"charges": "+2/+1", "above_valence_edge_in_hse06_ev": null, "below_conduction_edge_in_hse06_ev": null, "above_valence_edge_by_site_in_hse06_ev": [null, 1.57, 1.43, null, 1.31, 0.62], "above_valence_edge_where_all_carriers_are_on_or_beside_the_defect_in_hse06_ev": {"mean": 0.62, "sites": 1}, "above_valence_edge_in_r2scan_ev": null, "notes_on_hse06": ["At 2 of the 6 sites there is no value, as at charge +1 two holes may do better in the bond that they make in the cell with nothing added, which the search didn't settle.", "At 2 of the 6 sites a carrier lies mainly on the film's atoms beyond the defect's first neighbours at charge +2, in a trap that the film has anyway or that the defect made.", "At 1 of the 6 sites a carrier lies mainly on the film's atoms beyond the defect's first neighbours at charge +2 and +1, in a trap that the film has anyway or that the defect made."]}, {"charges": "+1/0", "above_valence_edge_in_hse06_ev": null, "below_conduction_edge_in_hse06_ev": null, "above_valence_edge_by_site_in_hse06_ev": [null, 1.57, 1.32, null, 1.12, 1.36], "above_valence_edge_where_all_carriers_are_on_or_beside_the_defect_in_hse06_ev": null, "above_valence_edge_in_r2scan_ev": null, "notes_on_hse06": ["At 2 of the 6 sites there is no value, as at charge +1 two holes may do better in the bond that they make in the cell with nothing added, which the search didn't settle.", "At 1 of the 6 sites a carrier lies mainly on the film's atoms beyond the defect's first neighbours at charge +1, in a trap that the film has anyway or that the defect made."]}, {"charges": "0/−1", "above_valence_edge_in_hse06_ev": {"mean": 1.83, "standard_deviation": 0.27, "sites": 6}, "below_conduction_edge_in_hse06_ev": {"mean": 3.38, "standard_deviation": 0.25, "sites": 6}, "above_valence_edge_by_site_in_hse06_ev": [1.73, 1.66, 2.01, 1.44, 2.16, 1.99], "above_valence_edge_in_r2scan_ev": {"mean": 1.44, "standard_deviation": 0.21, "sites": 6}}, {"charges": "−1/−2", "above_valence_edge_in_hse06_ev": {"mean": 3.82, "standard_deviation": 0.43, "sites": 6}, "below_conduction_edge_in_hse06_ev": {"mean": 1.39, "standard_deviation": 0.4, "sites": 6}, "above_valence_edge_by_site_in_hse06_ev": [3.61, 4.63, 3.55, 3.87, 3.78, 3.45], "above_valence_edge_in_r2scan_ev": {"mean": 3.34, "standard_deviation": 0.44, "sites": 6}}, {"charges": "+2/0", "above_valence_edge_in_hse06_ev": {"mean": 1.31, "standard_deviation": 0.22, "sites": 6}, "below_conduction_edge_in_hse06_ev": {"mean": 3.9, "standard_deviation": 0.2, "sites": 6}, "above_valence_edge_by_site_in_hse06_ev": [1.51, 1.57, 1.37, 1.19, 1.22, 0.99], "above_valence_edge_where_all_carriers_are_on_or_beside_the_defect_in_hse06_ev": {"mean": 0.99, "sites": 1}, "above_valence_edge_in_r2scan_ev": {"mean": 0.5, "standard_deviation": 0.14, "sites": 6}, "notes_on_hse06": ["At 5 of the 6 sites a carrier lies mainly on the film's atoms beyond the defect's first neighbours at charge +2, in a trap that the film has anyway or that the defect made."]}], "vertical_levels": [{"from_charge": "+2", "to_charge": "+1", "above_valence_edge_in_hse06_ev": {"mean": 2.8, "sites": 1}, "below_conduction_edge_in_hse06_ev": {"mean": 2.44, "sites": 1}, "above_valence_edge_by_site_in_hse06_ev": [null, null, null, null, null, 2.8], "notes_on_hse06": ["At 5 of the 6 sites there is no value, as a carrier lay away from the defect, the orbital nearest the gap wasn't the defect's, the changed state wasn't found on it, a calculation failed, or a relaxed state is in doubt. Any mean leaves such sites out."]}, {"from_charge": "+1", "to_charge": "0", "above_valence_edge_in_hse06_ev": null, "below_conduction_edge_in_hse06_ev": null, "above_valence_edge_by_site_in_hse06_ev": [null, null, 2.78, null, 2.21, 2.43], "notes_on_hse06": ["At 3 of the 6 sites there is no value, as a carrier lay away from the defect, the orbital nearest the gap wasn't the defect's, the changed state wasn't found on it, a calculation failed, or a relaxed state is in doubt. Any mean leaves such sites out."]}, {"from_charge": "0", "to_charge": "+1", "above_valence_edge_in_hse06_ev": {"mean": 0.07, "standard_deviation": 0.16, "sites": 5}, "below_conduction_edge_in_hse06_ev": {"mean": 5.11, "standard_deviation": 0.15, "sites": 5}, "above_valence_edge_by_site_in_hse06_ev": [0.0, null, -0.04, -0.04, 0.09, 0.34], "notes_on_hse06": ["At 1 of the 6 sites there is no value, as a carrier lay away from the defect, the orbital nearest the gap wasn't the defect's, the changed state wasn't found on it, a calculation failed, or a relaxed state is in doubt. Any mean leaves such sites out.", "At 2 of the 6 sites it lies within the valence band."]}, {"from_charge": "0", "to_charge": "−1", "above_valence_edge_in_hse06_ev": {"mean": 3.29, "standard_deviation": 0.37, "sites": 6}, "below_conduction_edge_in_hse06_ev": {"mean": 1.91, "standard_deviation": 0.39, "sites": 6}, "above_valence_edge_by_site_in_hse06_ev": [3.13, 2.81, 3.6, 2.98, 3.68, 3.56]}, {"from_charge": "−1", "to_charge": "0", "above_valence_edge_in_hse06_ev": {"mean": 0.6, "standard_deviation": 0.16, "sites": 6}, "below_conduction_edge_in_hse06_ev": {"mean": 4.61, "standard_deviation": 0.12, "sites": 6}, "above_valence_edge_by_site_in_hse06_ev": [0.52, 0.64, 0.59, 0.34, 0.81, 0.7]}, {"from_charge": "−1", "to_charge": "−2", "above_valence_edge_in_hse06_ev": {"mean": 5.11, "standard_deviation": 0.17, "sites": 5}, "below_conduction_edge_in_hse06_ev": {"mean": 0.07, "standard_deviation": 0.22, "sites": 5}, "above_valence_edge_by_site_in_hse06_ev": [5.31, null, 4.98, 5.21, 5.13, 4.9], "notes_on_hse06": ["At 2 of the 6 sites it lies within the conduction band.", "At 1 of the 6 sites there is no value, as a carrier lay away from the defect, the orbital nearest the gap wasn't the defect's, the changed state wasn't found on it, or a calculation failed. Any mean leaves such sites out."]}, {"from_charge": "−2", "to_charge": "−1", "above_valence_edge_in_hse06_ev": {"mean": 2.28, "standard_deviation": 0.51, "sites": 6}, "below_conduction_edge_in_hse06_ev": {"mean": 2.93, "standard_deviation": 0.49, "sites": 6}, "above_valence_edge_by_site_in_hse06_ev": [1.96, 3.2, 1.84, 2.4, 2.35, 1.91]}], "u_by_charge_in_hse06_ev": {"0": null, "−1": {"mean": 1.98, "standard_deviation": 0.6, "sites": 6}}, "states_in_hse06": [{"charge": "+2", "sites_by_where_its_carriers_lie": {"some trapped elsewhere in the film": 5, "on or beside the defect": 1}, "sites_where_it_is_the_lowest_of_the_charges_tried_somewhere_in_the_gap": 4, "sites_where_the_lowest_charge_is_unknown_as_one_has_no_energy": 2, "sites_by_unpaired_electrons": {"2": 6}, "sites_by_element_with_most_spin": {"Cr": 6}, "sites_with_a_new_bond_between_anions": {"O–O": 6}, "the_guests_spin_and_bonds_are_of": "the 1 of these sites with no carrier elsewhere", "spin_on_the_added_Cr_where_the_state_has_unpaired_electrons": {"mean": 1.94, "sites": 1}, "bonds_of_the_added_Cr": {"O": {"mean_number": 5.0, "mean_length_angstrom": 1.87}}, "formation_energy_in_r2scan_ev": {"mean": 4.28, "standard_deviation": 0.33, "sites": 6}}, {"charge": "+1", "sites_by_where_its_carriers_lie": null, "sites_where_it_is_the_lowest_of_the_charges_tried_somewhere_in_the_gap": 2, "sites_where_the_lowest_charge_is_unknown_as_one_has_no_energy": 2, "sites_by_unpaired_electrons": null, "sites_by_element_with_most_spin": null, "sites_with_a_new_bond_between_anions": null, "spin_on_the_added_Cr_where_the_state_has_unpaired_electrons": null, "bonds_of_the_added_Cr": null, "formation_energy_in_r2scan_ev": null}, {"charge": "0", "sites_by_where_its_carriers_lie": {"on or beside the defect": 6}, "sites_where_it_is_the_lowest_of_the_charges_tried_somewhere_in_the_gap": 4, "sites_where_the_lowest_charge_is_unknown_as_one_has_no_energy": 2, "sites_by_unpaired_electrons": {"2": 6}, "sites_by_element_with_most_spin": {"Cr": 6}, "spin_on_the_added_Cr_where_the_state_has_unpaired_electrons": {"mean": 1.95, "standard_deviation": 0.03, "sites": 6}, "bonds_of_the_added_Cr": {"O": {"mean_number": 5.3, "mean_length_angstrom": 1.9}}, "formation_energy_in_r2scan_ev": {"mean": 5.27, "standard_deviation": 0.17, "sites": 6}}, {"charge": "−1", "sites_by_where_its_carriers_lie": {"on or beside the defect": 6}, "sites_where_it_is_the_lowest_of_the_charges_tried_somewhere_in_the_gap": 4, "sites_where_the_lowest_charge_is_unknown_as_one_has_no_energy": 2, "sites_by_unpaired_electrons": {"3": 6}, "sites_by_element_with_most_spin": {"Cr": 6}, "spin_on_the_added_Cr_where_the_state_has_unpaired_electrons": {"mean": 2.81, "standard_deviation": 0.02, "sites": 6}, "bonds_of_the_added_Cr": {"O": {"mean_number": 5.5, "mean_length_angstrom": 2.0}}, "formation_energy_in_r2scan_ev": {"mean": 6.71, "standard_deviation": 0.17, "sites": 6}}, {"charge": "−2", "sites_by_where_its_carriers_lie": {"on or beside the defect": 6}, "sites_where_it_is_the_lowest_of_the_charges_tried_somewhere_in_the_gap": 4, "sites_where_the_lowest_charge_is_unknown_as_one_has_no_energy": 2, "sites_by_unpaired_electrons": {"4": 6}, "sites_by_element_with_most_spin": {"Cr": 6}, "spin_on_the_added_Cr_where_the_state_has_unpaired_electrons": {"mean": 3.66, "standard_deviation": 0.04, "sites": 6}, "bonds_of_the_added_Cr": {"O": {"mean_number": 5.3, "mean_length_angstrom": 2.15}}, "formation_energy_in_r2scan_ev": {"mean": 10.05, "standard_deviation": 0.42, "sites": 6}}], "film": {"cells": 6, "atoms_in_a_cell": {"O": 72, "Zr": 36}, "atoms_of_all_its_cells_by_number_of_bonds_in_r2scan": {"O": {"2": 12, "3": 262, "4": 156, "5": 2}, "Zr": {"5": 6, "6": 79, "7": 109, "8": 21, "9": 1}}, "density_in_r2scan_rvv10_g_per_cm3": 5.51, "static_dielectric_constant_in_r2scan": 21.55, "electronic_dielectric_constant_in_r2scan": 4.72, "gap_in_hse06_ev": 5.21, "gap_in_r2scan_ev": 4.05, "cells_found_to_trap_one_hole_stably_with_nothing_added_in_hse06": "6 of 6", "level_of_that_hole_above_valence_edge_in_hse06_ev": {"mean": 0.97, "standard_deviation": 0.06, "sites": 6}, "cells_found_to_trap_one_electron_stably_with_nothing_added_in_hse06": "6 of 6", "level_of_that_electron_above_valence_edge_in_hse06_ev": {"mean": 4.61, "standard_deviation": 0.12, "sites": 6}}, "run_times": ["a batch of r²SCAN relaxations in our DFT code, 138 runs (108 atoms): 10 to 564 s each on 16 vCPUs (AMD EPYC, Intel Xeon).", "a batch of HSE06 relaxations in our DFT code, 50 runs (108 atoms): 42 to 645 s each on 16 vCPUs (AMD EPYC).", "a batch of HSE06 single points in our DFT code, 6 runs (108 atoms): 444 to 760 s each on 16 vCPUs (AMD EPYC).", "a further HSE06 relaxation in our DFT code, 10 runs (108 atoms): 123 to 1,080 s each on 16 vCPUs (Intel Xeon).", "a further r²SCAN relaxation in our DFT code, 5 runs (108 atoms): 55 to 167 s each on 16 vCPUs (Intel Xeon).", "a further HSE06 relaxation in our DFT code, 6 runs (108 atoms): 439 to 1,459 s each on 8 vCPUs (Intel Xeon).", "a further r²SCAN relaxation in our DFT code, 2 runs (108 atoms): 230 to 235 s each on 8 vCPUs (Intel Xeon).", "a further HSE06 single point in our DFT code (108 atoms): 204 s on 16 vCPUs (Intel Xeon)."]}